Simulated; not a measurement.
{"formula": "NaScCl4", "space_group": "C2/c", "property": "relaxed structure and formation energy", "method": {"name": "r²SCAN+rVV10", "program": "dft"}, "notes": ["A learned potential took the relaxation's first steps, and DFT finished it. No distortion of lower symmetry was looked for, except any that an order of spins or orbitals brings, so the crystal may be unstable against one.", "The hull is built from a list of measured and predicted phases of these elements, in the same method. Most of those were relaxed by a learned potential and then loosely by DFT, which in a few left the potential's cell as it was.", "In our tests the cohesive energies of 22 transition metals missed by 0.4 eV per atom on average, and a compound carries its elements' errors in proportion.", "A label such as Cl1 counts that element's sites, in the structure's order.", "The formation energy is relative to bcc Na, hcp Sc (ferromagnetic in r²SCAN+rVV10, unlike the real metal; the moments lower that metal by about 40 meV per Sc atom) and Cl₂ molecules.", "The gap of a halide in r²SCAN+rVV10 is typically 25 to 35% too narrow, by our tests."], "structure": {"cell": {"a": 7.293, "b": 15.343, "c": 6.414, "beta": 122.44}, "sites": [["Na", "4e", 0, 0.1975, 0.25], ["Sc", "4e", 0, 0.9323, 0.25], ["Cl", "8f", 0.2241, 0.0543, 0.2129], ["Cl", "8f", 0.2408, 0.1745, 0.7493]], "relaxed_in": "r²SCAN+rVV10", "before_relaxation": {"source": "a calculated one from the Alexandria database", "space_group": "C2/c", "cell": {"a": 7.703, "b": 15.463, "c": 6.518, "beta": 113.36}, "sites": [["Na", "4e", 0, 0.2081, 0.25], ["Sc", "4e", 0, 0.9331, 0.25], ["Cl", "8f", 0.1937, 0.055, 0.1655], ["Cl", "8f", 0.2103, 0.1746, 0.7046]]}}, "values": {"formation_energy_eV_per_atom": -2.366, "energy_above_hull_meV_per_atom": 27, "cohesive_energy_eV_per_atom": 4.13, "band_gap_eV": 3.94, "gap_is_direct": false, "least_direct_gap_eV": 4.01, "density_g_per_cm3": 2.3, "volume_Å3_per_atom": 25.24, "magnetic_order": "none", "dimensions_of_bonding": 3, "is_polar": false, "nearest_neighbours_Å": {"Sc–Cl": 2.4, "Na–Cl": 2.72}, "neighbours": {"Na": "6 Cl (2 at 2.72, 2 at 2.73 and 2 at 2.82 Å) [NaCl₆ octahedron, angles 78 to 97°]", "Sc": "6 Cl (2 at 2.40, 2 at 2.51 and 2 at 2.58 Å) [ScCl₆ octahedron, angles 83 to 94°]", "Cl1": "2 Sc at 2.51 and 2.58 Å and 1 Na at 2.82 Å", "Cl2": "1 Sc at 2.40 Å and 2 Na at 2.72 and 2.73 Å"}, "shortest_distances_of_other_pairs_Å": {"Na–Na": 3.69, "Na–Sc": 3.78, "Sc–Sc": 3.82}, "lowest_mixture_of_other_formulas": [{"formula": "Na3ScCl6", "space_group": "P2_1/c", "share_of_atoms": 0.556, "formation_energy_eV_per_atom": -2.299, "structure_is_from": "the Materials Project"}, {"formula": "ScCl3", "space_group": "R-3", "share_of_atoms": 0.444, "formation_energy_eV_per_atom": -2.51, "structure_is_from": "the Materials Project"}], "energy_above_that_mixture_meV_per_atom": 27}, "measured": ["Measured on NaScCl4 (Pbcn): volume 25.52 Å³/atom (diffraction)."], "notes_on_the_results": {"notes": ["Through its 6 Cl, Na shares edges with 2 Na and 3 Sc, and corners with 2 Sc. Through its 6 Cl, Sc shares edges with 3 Na and 2 Sc, and corners with 2 Na.", "Another structure of this formula, a measured one (COD 8103977) in space group Pbcn, lies 26 meV per atom below the crystal. That structure has a formation energy of −2.392 eV per atom and 24.8 Å³ per atom, and is listed with 24 atoms in its primitive cell. On its own mesh of k-points, that structure's gap is 4.2 eV in r²SCAN+rVV10.", "No moments survive from a start with parallel spins.", "The band gap is indirect, from the zone-boundary point k = (0, 1, 0) to a point near k = (0.09, 1, 0.45). The least direct gap lies at a point near k = (0.03, 1, 0.44). Here k is in the reciprocal axes of the conventional cell."], "on_the_method": {"known_error": "On compounds with a large volume per atom in our tests, it missed measured formation enthalpies by 0.06 eV per atom and volumes by 1.7% on average. Its competing phases and elements may have used any of our builds. Put on one zero, their energies agreed within 0.13 meV per atom in nine of ten, but about one magnetic run in fifty ended in another state."}}, "run_times": {"relaxation_and_ground_state": ["The learned potential PET-MAD, first guess at the structure, which DFT may not use (12 atoms): 15 s on 4 vCPUs (AMD EPYC).", "r²SCAN+rVV10 single point (12 atoms, 36 k-points, spin-polarised): 20 s on 4 vCPUs (Intel Xeon).", "r²SCAN+rVV10 single point (12 atoms, 120 k-points): 6 s on 16 vCPUs (Intel Xeon).", "r²SCAN+rVV10 relaxation, 2 runs (12 atoms): 4 s (40 k-points, 2 steps) and 12 s (36 k-points, 8 steps) on 16 vCPUs (Intel Xeon).", "r²SCAN+rVV10 single point with band energies, 3 runs (12 atoms, 40 k-points): from 5 s (bands at 39 k-points) to 8 s (bands at 99 k-points) on 16 vCPUs (Intel Xeon), summing to 20 s.", "Together these used 14 vCPU-minutes."]}}